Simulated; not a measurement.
{"formula": "C6H38B2MgN18", "space_group": "R-3", "property": "spin–orbit splittings at the band edges", "method": {"name": "r²SCAN with spin–orbit coupling", "program": "dft", "known_error": "In our tests on 11 semiconductors with no atom heavier than tellurium, r²SCAN's split-off energies were typically 5% under the measured ones (in Carrier and Wei, arXiv:cond-mat/0403409), while its gaps are usually too narrow, and its spin splittings have had only one test against measurement (Sakano et al., arXiv:1205.3005)."}, "notes": ["The bands, and so the gap, were made self-consistent with spin–orbit coupling, with no atom moved.", "The crystal has an inversion, which with time reversal keeps every level twofold, so no band's spins are split.", "Coordinates of k are in the reciprocal axes of the conventional cell.", "The remaining notes are on the crystal's structure and ground state.", "In a crystal of molecules, the gap in r²SCAN+rVV10 was typically 35 to 45% narrower than by G₀W₀ in our tests."], "values": {"r²SCAN_gap_without_the_coupling_eV": 5.35, "r²SCAN_gap_with_the_coupling_eV": 5.35, "valence_top_at": "near k = (0, 0, 1.25)", "conduction_bottom_at": "Γ", "valence_spin_splitting_meV": 0, "valence_spin_splitting_coefficient_α_eV_Å": 0, "conduction_spin_splitting_meV": 0, "conduction_spin_splitting_coefficient_α_eV_Å": 0}, "structure": {"cell": {"a": 11.529, "c": 13.854}, "sites": [["Mg", "3a", 0, 0, 0], ["B", "6c", 0, 0, 0.3267], ["C", "18f", 0.0449, 0.4522, 0.7573], ["N", "18f", 0.0185, 0.1587, 0.0988], ["N", "18f", 0.012, 0.5697, 0.3323], ["N", "18f", 0.0416, 0.6068, 0.1678], ["H", "6c", 0, 0, 0.4147], ["H", "18f", 0.0019, 0.6148, 0.1044], ["H", "18f", 0.001, 0.8706, 0.831], ["H", "18f", 0.027, 0.916, 0.2966], ["H", "18f", 0.021, 0.222, 0.4834], ["H", "18f", 0.0484, 0.5031, 0.6199], ["H", "18f", 0.0738, 0.85, 0.6674]], "relaxed_in": "r²SCAN+rVV10", "starting_structure": "a calculated one from the Materials Cloud three-dimensional crystals database, as copied in the data set Massive Atomic Diversity"}, "ground_state": {"method": "r²SCAN+rVV10", "program": "dft", "energy_above_hull_meV_per_atom": 128, "magnetic_order": "none"}, "notes_on_the_results": {"notes": ["Without the coupling, neither edge is a threefold level that lies clear of the other bands, so no split-off energy is given."]}, "run_times": {"this_property": ["r²SCAN single point, 2 runs (65 atoms): 14 s (3×3×3 k-mesh) and 20 s (81 k-points) on 4 vCPUs (Intel Xeon).", "r²SCAN single point with band energies (65 atoms, 3×3×3 k-mesh, bands at 35 k-points): 27 s on 4 vCPUs (AMD EPYC 9R45).", "r²SCAN single point with band energies (65 atoms, 3×3×3 k-mesh, bands at 33 k-points): 18 s on 16 vCPUs (Intel Xeon).", "r²SCAN+SOC single point with band energies (65 atoms, 3×3×3 k-mesh, with a search for the band edges over many further k-points): 25 s on 16 vCPUs (Intel Xeon).", "Together these used 16 vCPU-minutes."]}}